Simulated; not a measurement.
{"formula": "Ba2Pt2In3Sn", "space_group": "Cm", "property": "orbital make-up of the electronic states", "method": {"name": "r²SCAN, with Löwdin's projections of the states", "program": "our DFT code", "known_error": "In our tests on 61 crystals, our DFT code and VASP agreed within 0.05 eV on a centre and 1 point on a share nine times in ten, but another choice of orbitals often changes a share by 10 to 60% of itself, and typically moves a centre by 0.1 eV, or by 0.3 for an early metal's d and 0.7 for a metal's p."}, "notes": ["Our DFT code projects the states on free atoms' orbitals, made orthogonal by Löwdin's method, and our own script averages over energy, so counts and shares are approximate.", "A shell's centre is the mean energy of the middle 80% of its filled states, over all its element's atoms, and its marks are the means around their 10% and 90% points. Its count includes its share of the bonds, so a formally empty shell has one too.", "Energies are from the Fermi level, and states are counted down to −12 eV, or −17 for Ba 5p, In 5s, In 5p, Sn 5s and Sn 5p. A shell may have gaps between its marks, so its centre is a mean and needn't be a level. Weight in a distant band can pull a mark far out, and the centre too.", "Densities of states are of both spins, and are converged to about 5%, except beside narrow peaks and in dips. Those at the Fermi level are averaged over about 0.1 eV, so beside a steep edge they take in its tail.", "The rest of the states lies in shells that aren't named, such as most elements' outer s, or in no orbital, as between the atoms. Most metals' empty p shells aren't projected on, so their neighbours' counts and shares take in part of that weight.", "The empty d shell of Ba is projected on for the shares, and not for the counts.", "The d shell of Ba is wide enough to take in part of the neighbours' states, so its weight at the Fermi level can be too high.", "These states are calculated without spin–orbit coupling, which would split Ba 5p, In 5p, Pt 5d and Sn 5p."], "structure": {"cell": {"a": 12.3, "b": 4.498, "c": 7.901, "beta": 89.92}, "sites": [["Ba", "2a", 0, 0, 0], ["Ba", "2a", 0.1015, 0, 0.5028], ["Pt", "2a", 0.2734, 0, 0.9956], ["Pt", "2a", 0.8254, 0, 0.5025], ["In", "2a", 0.3825, 0, 0.305], ["In", "2a", 0.3871, 0, 0.692], ["In", "2a", 0.7161, 0, 0.194], ["Sn", "2a", 0.718, 0, 0.8084]], "relaxed_in": "r²SCAN", "starting_structure": "a calculated one from the Open Quantum Materials Database"}, "values": {"filled_shells": {"Ba 5p": {"electrons_per_atom": 6.0, "centre_eV": -13.9, "lower_mark_eV": -14.2, "upper_mark_eV": -13.5}, "Pt 5d": {"electrons_per_atom": 9.1, "centre_eV": -3.2, "lower_mark_eV": -4.5, "upper_mark_eV": -1.9}, "In 5s": {"electrons_per_atom": 1.3, "centre_eV": -5.4, "lower_mark_eV": -8.1, "upper_mark_eV": -1.4}, "In 5p": {"electrons_per_atom": 2.3, "centre_eV": -2.68, "lower_mark_eV": -7.8, "upper_mark_eV": -0.4}, "Sn 5s": {"electrons_per_atom": 1.5, "centre_eV": -7.35, "lower_mark_eV": -9.2, "upper_mark_eV": -2.3}, "Sn 5p": {"electrons_per_atom": 3.0, "centre_eV": -2.81, "lower_mark_eV": -6.4, "upper_mark_eV": -0.5}}, "states_at_the_fermi_level_per_eV_per_atom": 0.51, "mean_states_per_eV_per_atom_in_ranges_from_the_fermi_level": {"−1.5 to 0 eV": 0.5, "−0.3 to 0 eV": 0.51, "0 to 0.3 eV": 0.44, "0 to 1.5 eV": 0.41}, "shares_at_the_fermi_level_percent": {"In 5p": 36, "Ba 5d": 25, "Sn 5p": 13, "Pt 5d": 12, "In 5s": 5, "Sn 5s": 1, "the rest": 8}, "states_at_the_fermi_level_per_eV_per_atom_of_its_element": {"Ba 5d": 0.51, "Pt 5d": 0.25, "In 5s": 0.067, "In 5p": 0.49, "Sn 5s": 0.052, "Sn 5p": 0.51}}, "ground_state": {"method": "r²SCAN", "program": "our DFT code", "energy_above_hull_meV_per_atom": 14, "magnetic_order": "none"}, "notes_on_the_results": {"notes": ["Within 1.5 eV of the Fermi level the density of states, per eV and atom and averaged over about 0.1 eV, is highest (0.61) at −1.05 eV. Within 1.5 eV of the Fermi level it is lowest (0.36) at +0.65 eV."]}, "run_times": {"this_property": ["Our DFT code, r²SCAN single point with density of states, 2 runs (8 atoms, 405 k-points, 2,304-point k-mesh for the density of states): 1.7 to 2.0 min each on 16 vCPUs (AMD EPYC).", "Of these, the runs added for the analysis of the shells (methods run: r²SCAN) used 32 vCPU-minutes.", "Of these, the runs added for the analysis of the Fermi level (methods run: r²SCAN) used 27 vCPU-minutes.", "A calculation may also rest on runs that weren't added for it."]}}